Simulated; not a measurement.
{"formula": "SrMn3(BO3)4", "space_group": "C2", "property": "relaxed structure and formation energy", "method": {"name": "r²SCAN+U (U = 1.7 eV on Mn)", "program": "dft", "known_error": "On oxides and halides with a U in our tests, it missed measured formation enthalpies by 0.03 eV per atom and volumes by 1% on average. Its competing phases and elements may have used one too. Put on one zero, their energies agreed within 0.13 meV per atom in nine of ten, but about one magnetic run in fifty ended in another state."}, "notes": ["A learned potential took the relaxation's first steps, and DFT finished it. No distortion of lower symmetry was looked for, except any that an order of spins or orbitals brings, so the crystal may be unstable against one.", "The hull is built from a list of measured and predicted phases of these elements, in the same method. Most of those were relaxed by a learned potential and then loosely by DFT, which in a few left the potential's cell as it was.", "The energies of the metals with a U, and of O₂, F₂ and Cl₂, each have a shift that is fitted to measured formation enthalpies.", "A label such as Mn1 counts that element's sites, in the structure's order.", "The formation energy is relative to fcc Sr (ferromagnetic in r²SCAN, unlike the real metal; the moments lower that metal by about 8 meV per Sr atom), Mn's fitted energy, α-rhombohedral B and O₂'s fitted energy.", "Our list of phases has no other structure of this formula, so none was compared.", "In our tests on oxides, the gap in r²SCAN with a U missed measured ones by 0.5 eV on average, and was about as often too wide as too narrow.", "r²SCAN+U can choose the wrong magnetic order, or give one to a crystal that really has none.", "With a U, an order of the d orbitals can distort a crystal far more than it really does."], "caution": "Some of these results are doubtful; see the notes after them.", "values": {"formation_energy_eV_per_atom": -2.463, "energy_above_hull_meV_per_atom": 62, "band_gap_eV": 0.08, "gap_is_direct": false, "least_direct_gap_eV": 0.43, "density_g_per_cm3": 4.04, "volume_Å3_per_atom": 10.03, "magnetic_order": "ferromagnetic", "kind_of_order_is_decided_in_this_method": true, "net_moment_μB_per_formula_unit": 11.0, "dimensions_of_bonding": 3, "is_polar": true, "nearest_neighbours_Å": {"B–O": 1.35, "Mn–O": 1.86, "Sr–O": 2.46}, "neighbours": {"Sr": "8 O (6 at 2.46 to 2.49 and 2 at 2.97 Å) [4 more O at 3.22 to 3.26 Å]", "Mn1": "6 O (2 at 1.88 and 4 at 2.00 Å) [MnO₆ octahedron, angles 79 to 97°]", "Mn2": "6 O at 1.86 to 2.12 Å [MnO₆ octahedron, uneven bonds, angles 75 to 98°]", "B1, B2 and B3": "3 O at 1.35 to 1.41 Å", "O1, O2 and O3": "1 B at 1.36 to 1.41 Å and 2 Mn at 2.00 to 2.06 Å", "O4, O5 and O6": "1 B at 1.35 to 1.37 Å, 1 Mn at 1.86 to 1.94 Å (B–O–Mn 133 to 139°) and 1 Sr at 2.46 to 2.49 Å", "O7": "1 B at 1.41 Å, 2 Mn at 2.00 and 2.12 Å and 1 Sr at 2.97 Å"}, "shortest_distances_of_other_pairs_Å": {"Sr–B": 3.04, "Mn–Mn": 3.13, "Sr–Mn": 3.71}, "lowest_mixture_of_other_formulas": [{"formula": "SrB4O7", "space_group": "Pmn2_1", "share_of_atoms": 0.6, "formation_energy_eV_per_atom": -2.909, "structure_is_from": "the Materials Project"}, {"formula": "Mn5O8", "space_group": "C2/m", "share_of_atoms": 0.325, "formation_energy_eV_per_atom": -1.976, "structure_is_from": "the Materials Project"}, {"formula": "MnO2", "space_group": "P4_2/mnm", "share_of_atoms": 0.075, "formation_energy_eV_per_atom": -1.836, "structure_is_from": "the Materials Project"}], "energy_above_that_mixture_meV_per_atom": 62}, "structure": {"cell": {"a": 7.526, "b": 9.411, "c": 6.137, "beta": 112.63}, "sites": [["Sr", "2a", 0, 0, 0], ["Mn", "2a", 0, 0.4336, 0], ["Mn", "4c", 0.2196, 0.7619, 0.5458], ["B", "2b", 0, 0.0449, 0.5], ["B", "2b", 0, 0.4831, 0.5], ["B", "4c", 0.2174, 0.7124, 0.0582], ["O", "2b", 0, 0.6274, 0.5], ["O", "2b", 0, 0.8955, 0.5], ["O", "4c", 0.0615, 0.4093, 0.3455], ["O", "4c", 0.1099, 0.1097, 0.3986], ["O", "4c", 0.1747, 0.7898, 0.216], ["O", "4c", 0.1915, 0.5682, 0.0273], ["O", "4c", 0.198, 0.2792, 0.083]], "relaxed_in": "r²SCAN+U (U = 1.7 eV on Mn)", "before_relaxation": {"source": "a calculated one from the Alexandria database", "space_group": "R32", "cell": {"a": 9.661, "c": 7.822}, "sites": [["Sr", "3a", 0, 0, 0], ["Mn", "9d", 0.5499, 0, 0], ["B", "3b", 0, 0, 0.5], ["B", "9e", 0.4436, 0, 0.5], ["O", "9e", 0.5904, 0, 0.5], ["O", "9e", 0.8566, 0, 0.5], ["O", "18f", 0.0252, 0.2155, 0.1969]]}}, "notes_on_the_results": {"notes": ["The crystal's relaxation began in space group R32 with 20 atoms in the primitive cell, and didn't keep that symmetry.", "Through its 8 O, Sr shares edges with 3 Mn and 2 B, and corners with 4 Mn and 4 B. Through its 6 O, Mn1 shares edges with 1 Sr and 2 Mn, and corners with 2 Sr and 6 B. Through its 6 O, Mn2 shares edges with 1 Sr and 2 Mn, and corners with 1 Sr and 6 B. Through its 3 O, B1 shares corners with 2 Sr and 4 Mn. Through its 3 O, B2 shares corners with 6 Mn. Through its 3 O, B3 shares an edge with 1 Sr, and corners with 1 Sr and 4 Mn.", "The gap depends on the magnetic order: on the k-points of the final runs in r²SCAN+U, an order with opposed spins at +6.1 meV per Mn has a gap of about 0.4 eV, where the given order has none.", "Occupations of the d shells' natural orbitals, out of 1 for each spin, with U = 1.7 eV on Mn: Mn1, majority 0.99 × 3, 0.68, 0.51 and minority 0.26, 0.22, 0.09 × 2, 0.08; Mn2, majority 1.00, 0.99 × 2, 0.92, 0.44 and minority 0.23, 0.17, 0.07, 0.06 × 2.", "The electrons with a U may settle in several states, and this is the lowest that a search found in this cell. The orbitals with a U have less symmetry than the starting structure, and the atoms were free to follow.", "The band gap is indirect, from a point near k = (0.68, 0, −0.54) to Γ. Both edges of the gap belong to the majority spin. The least direct gap within one spin lies at a point near k = (0.52, 0.06, −0.35). Here k is in the reciprocal axes of the conventional cell."]}, "run_times": {"relaxation_and_ground_state": ["The learned potential PET-OMat, first guess at the structure, which DFT may not use (20 atoms): 12 s on 4 vCPUs (Intel Xeon).", "r²SCAN+U single point, 4 runs (20 atoms, spin-polarised): from 23 s (54 k-points) to 29 s (48 k-points) on 4 vCPUs (AMD EPYC), summing to 1.7 min.", "r²SCAN+U single point, 21 runs (spin-polarised): from 16 s (20 atoms, 180 k-points, light settings) to 2.7 min (40 atoms, 256 k-points) on 16 vCPUs (AMD EPYC), summing to 16 min.", "r²SCAN+U search for the lowest filling of the orbitals, 3 runs (spin-polarised, light settings): from 20 s (20 atoms, 3×3×3 k-mesh) to 62 s (20 atoms, 18 k-points) on 4 vCPUs (AMD EPYC), summing to 2.1 min.", "r²SCAN+U relaxation, 8 runs (spin-polarised): from 24 s (20 atoms, 6×6×6 k-mesh, 6 steps) to 9.0 min (40 atoms, 108 k-points, 21 steps) on 16 vCPUs (AMD EPYC), summing to 24 min.", "r²SCAN+U single point with band energies, 2 runs (20 atoms, 8×8×8 k-mesh, spin-polarised): 80 s (bands at 41 k-points) and 1.8 min (bands at 330 k-points) on 16 vCPUs (AMD EPYC).", "Together these used 12 vCPU-hours."]}}